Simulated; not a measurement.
{"formula": "LaZn2GaAl", "space_group": "Imm2", "property": "relaxed structure and formation energy", "method": {"name": "r²SCAN", "program": "dft", "known_error": "On alloys and other crystals with few anions or none in our tests, it missed measured formation enthalpies by 0.05 eV per atom and volumes by 1.5% on average. Its competing phases and elements may have used any of our builds. Put on one zero, their energies agreed within 0.13 meV per atom in nine of ten, but about one magnetic run in fifty ended in another state."}, "notes": ["A learned potential took the relaxation's first steps, and DFT finished it. No distortion of lower symmetry was looked for, except any that an order of spins or orbitals brings, so the crystal may be unstable against one.", "The hull is built from a list of measured and predicted phases of these elements, in the same method. Most of those were relaxed by a learned potential and then loosely by DFT, which in a few left the potential's cell as it was.", "The states at the Fermi level are averaged over about 0.1 eV.", "A label such as Zn1 counts that element's sites, in the structure's order.", "Our list of phases has no other structure of this formula, so none was compared."], "values": {"formation_energy_eV_per_atom": -0.542, "energy_above_hull_meV_per_atom": 6, "cohesive_energy_eV_per_atom": 3.2, "band_gap_eV": 0.0, "states_at_fermi_level_per_eV_per_atom": 0.29, "unenhanced_sommerfeld_coefficient_mJ_per_K2_per_mol_of_atoms": 0.69, "density_g_per_cm3": 6.2, "volume_Å3_per_atom": 19.63, "magnetic_order": "none", "dimensions_of_bonding": 3, "is_polar": true, "nearest_neighbours_Å": {"Zn–Ga": 2.49, "Zn–Al": 2.56, "Zn–Zn": 2.56, "La–Ga": 3.23}, "neighbours": {"La": "4 Ga at 3.23 Å, 8 Zn (4 at 3.28, 2 at 3.44 and 2 at 3.46 Å) and 4 Al at 3.45 Å", "Zn1": "1 Ga at 2.49 Å, 2 Zn at 2.56 Å, 2 Al at 2.56 Å and 4 La at 3.28 Å", "Zn2": "2 Zn at 2.56 Å, 2 Ga at 2.61 Å, 4 Al at 3.01 Å and 4 La (2 at 3.44 and 2 at 3.46 Å) [distorted cuboctahedron]", "Ga": "3 Zn (1 at 2.49 and 2 at 2.61 Å), 2 Al at 2.61 Å and 4 La at 3.23 Å", "Al": "6 Zn (2 at 2.56 and 4 at 3.01 Å), 2 Ga at 2.61 Å and 4 La at 3.45 Å [distorted cuboctahedron]"}, "lowest_mixture_of_other_formulas": [{"formula": "LaZn2Al2", "space_group": "I4/mmm", "share_of_atoms": 0.5, "formation_energy_eV_per_atom": -0.507, "structure_is_from": "the Materials Project"}, {"formula": "LaZn2Ga2", "space_group": "I4/mmm", "share_of_atoms": 0.5, "formation_energy_eV_per_atom": -0.59, "structure_is_from": "Alexandria"}], "energy_above_that_mixture_meV_per_atom": 6}, "structure": {"cell": {"a": 4.245, "b": 4.258, "c": 10.859}, "sites": [["La", "2a", 0, 0, 0], ["Zn", "2a", 0, 0, 0.3799], ["Zn", "2b", 0, 0.5, 0.7489], ["Ga", "2a", 0, 0, 0.6095], ["Al", "2b", 0, 0.5, 0.2498]], "relaxed_in": "r²SCAN", "before_relaxation": {"source": "a calculated one from the Alexandria database", "space_group": "Imm2", "cell": {"a": 4.277, "b": 4.288, "c": 10.89}, "sites": [["La", "2a", 0, 0, 0], ["Zn", "2a", 0, 0, 0.3796], ["Zn", "2b", 0, 0.5, 0.7485], ["Ga", "2a", 0, 0, 0.6084], ["Al", "2b", 0, 0.5, 0.2493]]}}, "notes_on_the_results": {"notes": ["The formation energy is relative to double hcp La, hcp Zn, α-Ga and fcc Al.", "No lower state came from starting with parallel or opposed spins."]}, "run_times": {"relaxation_and_ground_state": ["The learned potential PET-MAD, first guess at the structure, which DFT may not use (5 atoms): 15 s on 4 vCPUs (AMD EPYC).", "r²SCAN single point, 9 runs: from 8 s (5 atoms, 320 k-points, light settings) to 17 s (10 atoms, 160 k-points, spin-polarised, light settings) on 4 vCPUs (AMD EPYC), summing to 1.8 min.", "r²SCAN single point, 3 runs (10 atoms, spin-polarised, light settings): from 11 s (216 k-points) to 12 s (256 k-points) on 16 vCPUs (AMD EPYC), summing to 34 s.", "r²SCAN relaxation (5 atoms, 432 k-points, 6 steps): 19 s on 4 vCPUs (AMD EPYC).", "r²SCAN relaxation (5 atoms, 864 k-points, 4 steps): 11 s on 16 vCPUs (AMD EPYC).", "r²SCAN single point with band energies (5 atoms, 480 k-points, bands at 331 k-points): 20 s on 4 vCPUs (AMD EPYC).", "Together these used 23 vCPU-minutes."]}}